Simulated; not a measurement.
{"formula": "YPd3In2", "space_group": "P-3m1", "property": "optical response and colour of a metal", "method": {"name": "r²SCAN", "program": "dft", "known_error": "In our tests on 21 metals, its reflectance near 633 nm missed the measured one by 4 percentage points in the median, but by 19 to 28 in copper, TiN and AuAl₂, and in an earlier test by 38 in VN."}, "notes": ["The spectrum is that of independent particles, without local fields or spin–orbit coupling. The free electrons' damping isn't calculated, but taken as 0.1 eV. The transitions between bands are smeared by 0.1 eV, and their lifetimes, which would smooth peaks and dips, are left out.", "A reflectance is a flat surface's at normal incidence, and the colour is that of its mirror reflection in daylight. They and ε are means over polarisations. The film is free-standing and has that mean ε, and the sunlight is AM1.5G. The sphere is far smaller than the wavelength, and a value for a range is a mean over photon energy. The dip is the lowest clear local minimum from 390 to 750 nm, and its place is only rough.", "The lowest plasmon is taken as the first energy at which ε₁ rises through zero with an ε₂ under 2, or under 5 if that zero is sharp. The strongest peak of energy loss can lie far higher. Over 8 eV ε₁ often grazes zero, so the plasmon can be many eV wide, and another zero could have counted. Its energy hasn't been tested against measurement."], "caution": "The crystal's structure or ground state is in some doubt; see the notes after the results.", "values": {"unscreened_plasma_energy_of_free_electrons_eV": 5.04, "least_unscreened_plasma_energy_over_polarisations_eV": 4.06, "polarisation_of_plasmon_and_onset": "across c", "lowest_plasmon_eV": 12.03, "interband_onset_eV": null, "reflectance_percent": {"450 nm": 33, "550 nm": 48, "633 nm": 59, "650 nm": 63}, "permittivity_at_633_nm": {"ε1": -6.5, "ε2": 8.6}, "dip_in_reflectance": {"wavelength_nm": 450, "reflectance_percent": 33}, "interband_ε2": {"0.5 eV": 94, "0.75 eV": 45, "1 eV": 26, "1.25 eV": 20, "1.5 eV": 16, "2 eV": 8.2, "3 eV": 10, "5 eV": 6.5}, "plasmonic_quality_−ε1/ε2_at_633_nm": 0.76, "colour_CIELAB": {"L*": 75, "a*": 3, "b*": 16, "C*": 17}, "sunlight_absorbed_by_an_opaque_piece_percent": 36, "daylight_through_a_10_nm_film_percent": 47, "width_of_hyperbolic_range_eV": 0.0, "absorption_of_a_small_sphere_in_water_um2_per_um3": {"400 to 700 nm": 26, "700 to 1350 nm": 4.9}, "mean_interband_ε2_from_800_to_2500_nm": 35}, "structure": {"cell": {"a": 4.718, "c": 11.618}, "sites": [["Y", "2d", "1/3", "2/3", 0.1701], ["Pd", "2c", 0, 0, 0.2665], ["Pd", "2d", "1/3", "2/3", 0.4246], ["Pd", "2d", "1/3", "2/3", 0.9181], ["In", "1a", 0, 0, 0], ["In", "1b", 0, 0, 0.5], ["In", "2d", "1/3", "2/3", 0.6671]], "relaxed_in": "r²SCAN", "starting_structure": "a calculated one from the Alexandria database"}, "ground_state": {"method": "r²SCAN", "program": "dft", "energy_above_hull_meV_per_atom": 23, "magnetic_order": "none"}, "notes_on_the_results": {"notes": ["The free electrons' plasma energy is 5.04 eV (5.5 across c and 4.1 along c). The plasmon is given for light polarised across c, where the crystal conducts best. That polarisation's ε₁ first rises through zero at 2.32 eV, but with an ε₂ of 6.8 that is too damped to count as a plasmon. The lowest zero that is sharp, or has little loss, is the plasmon at 12.03 eV.", "Up to 8 eV, the mean ε₂ of the transitions between bands has a local peak of 11 at 3.1 eV. For light polarised across c, the ε₂ of the transitions between bands is already over 1 at 0.3 eV, the lowest energy that is looked at, so no onset is given. A clear window, in which it stays under 1 just above the plasmon, is looked for only where the plasmon lies under 5 eV.", "At 633 nm, depending on the polarisation, it reflects 56% across c and 66% along c, a contrast of 10 points.", "Between 0.5 and 5 eV, a small sphere of it in water absorbs with its most prominent peak at 2.53 eV, where its cross-section for each volume is 34 μm² per μm³ and ε is −3.4 + 5.0i for the polarisation that absorbs most. By 5 eV that cross-section has risen further, to 64. The sphere's plasmon needs ε₁ near −3.5 and a small ε₂.", "From 2.32 eV to 2.72 eV, ε₁ is negative for one polarisation and positive for another, and that is the widest of several such stretches. But to count as hyperbolic it has to be larger in size than ε₂ in both, and no such range is 0.05 eV wide. Within that stretch it comes nearest at 2.62 eV, where ε is 2.7 + 7.8i across c and −1.8 + 4.8i along c.", "The remaining notes are on the crystal's structure and ground state.", "The crystal lies 23 meV per atom above another structure of this formula, one built by analogy with a form of CePd₃In₂, in space group Pnma."]}, "run_times": {"this_property": ["r²SCAN single point with independent-particle optics (12 atoms, 243 k-points, 200 bands, k·p interpolation between the k-points): 87 s on 4 vCPUs (AMD EPYC)."]}}